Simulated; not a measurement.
{"formula": "Ir2NbAl", "space_group": "P4/mmm", "property": "electron–phonon coupling and superconductivity", "method": {"name": "Harmonic phonons and their coupling to the electrons by linear response in r²SCAN, without spin–orbit coupling, and then the isotropic Eliashberg equations, with an assumed μ* of 0.13, the conventional value (arXiv:cond-mat/9604124), which we take at the phonons' root mean square energy", "program": "dft", "known_error": "In our tests on 39 superconductors it gave 0.3 to 5.5 times the measured transition temperature, and typically 1.3 times, on 20 its λ was typically 1.5 times the value inferred from experiment, and a few metals that hardly superconduct, or don't, got transitions of up to 12 K."}, "notes": ["The mesh of phonons stands for a supercell 14 Å wide. The electrons' smearing of 0.4 eV, with which the phonons were calculated, can hide a weak charge-density wave. For the sums over the Fermi surface, the phonons and their coupling were interpolated onto a much denser mesh.", "Spin–orbit coupling is left out, which may matter with Ir.", "Our own script gets the gap at 0 K, which is Δ and not 2Δ, from the isotropic transition by Mitrović's fit, the coherence length from that gap, and the penetration depth from λ and the plasma energy, as means over directions for a crystal without defects."], "values": {"electron_phonon_coupling_lambda": 0.55, "lambda_by_the_element_that_moves": {"Ir": 0.31, "Nb": 0.22, "Al": 0.02}, "three_lowest_branches_share_of_lambda_percent": 61, "most_strongly_coupled_share_of_the_zone_that_gives_half_of_lambda_percent": 22, "superconducting_temperature_K": 1.6, "superconducting_temperature_at_other_mu_star_K": {"0.10": 2.5, "0.16": 0.91}, "superconducting_temperature_anisotropic_K": 3.7, "superconducting_temperature_by_mcmillans_formula_K": 1.8, "superconducting_temperature_by_allen_and_dynes_formula_K": 1.8, "superconducting_gap_meV": 0.24, "gap_spread_percent": 170, "london_penetration_depth_nm": 36, "coherence_length_nm": 440, "sommerfeld_coefficient_with_phonon_enhancement_mJ_per_K2_per_mol_of_formula_units": 6.1, "states_of_both_spins_at_fermi_level_per_eV_per_atom": 0.42, "plasma_energy_eV": 6.8, "root_mean_square_fermi_speed_1e6_m_per_s": 0.79, "coupling_weighted_logarithmic_mean_phonon_energy_meV": 14, "coupling_weighted_root_mean_square_phonon_energy_meV": 17, "lambda_times_mean_square_phonon_energy_meV2": 160, "phonon_energy_below_which_half_of_lambda_lies_meV": 14, "highest_phonon_energy_meV": 50}, "structure": {"cell": {"a": 2.895, "c": 6.986}, "sites": [["Ir", "2g", 0, 0, 0.2741], ["Nb", "1c", 0.5, 0.5, 0], ["Al", "1d", 0.5, 0.5, 0.5]], "relaxed_in": "r²SCAN", "starting_structure": "a calculated one from the Open Quantum Materials Database"}, "ground_state": {"method": "r²SCAN", "program": "dft", "energy_above_hull_meV_per_atom": 0, "magnetic_order": "none"}, "notes_on_the_results": {"notes": ["The anisotropic transition temperature is from equations that let the gap vary over the Fermi surface, and follow the density of states away from the Fermi level. At a quarter of that temperature, the middle 90% of the states at the Fermi level have gaps of 0.06 to 0.67 meV, a spread of 166% of their mean.", "With an eighth of the points on the mesh for the Fermi surface, λ comes out 3% lower, and the transition 0.2 K lower. The full mesh's density of states is within 3% of the converged one. There were 2 runs, in which the phonons' mesh, the k-points and the Fermi surface's mesh stood for supercells of the following widths. At 11, 33 and 89 Å, the softest phonons depended much on their interpolation, and λ was 0.55. The run at 14, 28 and 112 Å gave this result. At q = (0, 0, 0.5) and q = (0.5, 0, 0) in the reciprocal axes of the cell that is given, where a distortion would double the primitive cell, the phonons are merely interpolated, so an instability there could be missed. Correcting the interpolated phonons on a finer mesh of k-points moves λ by an estimated 19%, so it is rougher than usual."]}, "run_times": {"this_property": ["r²SCAN single point (4 atoms, 144 k-points): 3 s on 4 vCPUs (AMD EPYC 9R45).", "r²SCAN relaxation, 2 runs (4 atoms, 4 steps): 7 s (648 k-points) and 31 s (3,584 k-points) on 4 vCPUs (Intel Xeon).", "r²SCAN DFPT electron–phonon coupling with its ground state, Boltzmann resistivity and Eliashberg equations, 2 runs (4 atoms): 30 min (486 k-points, 18-point q-mesh, 9,216-point fine k- and q-mesh) and 43 min (288 k-points, 36-point q-mesh, 18,432-point fine k- and q-mesh) on 16 vCPUs (Intel Xeon).", "Together these used 20 vCPU-hours."]}}